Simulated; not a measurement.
{"material": "amorphous SiO₂/largely crystalline HfO₂ with an oxide layer of 75% Ta and 25% Ga", "family": "dipole layers between amorphous silica and largely crystalline hafnia", "design": {"dopant": "Ga", "codopant": "Ta", "share": 75}, "added_cations_1e14_per_cm2": {"Ga": 1.81, "Ta": 5.44}, "method": "Learned potentials made this structure. NEP89 quenched the two films, and PET-MAD relaxed them, and then, with every mass set to 25 u, melted the middle of the stack at 5000 K, held it at 3200 K for 4.5 ps, cooled it to 1400 K in 9 ps and then to 100 K, and relaxed it. r²SCAN at 500 eV (PAW, Γ point, dipole correction) then relaxed it for up to 12 steps, towards 0.12 eV/Å. Atoms tagged 0 stayed where the potentials put them, and those tagged 2 moved as one body. The undoped stacks' and crystalline oxides' values were calculated beforehand in the DFT code, with the same PAW files. A threshold shift is the vacuum step of a blank, which is the same stack with a layer of HfO₂, less this stack's.", "check_against_measurements": "This method missed its check: for six elements, differences between mean shifts were 0.32 V off, where 0.25 was allowed and predicting no change gives 0.44. That supports a large change's direction, and not its size. The other quantities are unchecked. No measured shift was compared for Ga.", "limits": "There is no silicon channel, gate metal or fixed charge, and the layer was put at the interface by hand. The potentials have no explicit long-range electrostatics. PET-MAD's energies favour large dipoles more than r²SCAN's do, so it probably exaggerates differences between layers. The slab's free faces can set its gap. The melt's height is fixed by an assumed volume for each oxide, which the added thickness mostly repeats.", "note": "This is one small glass. Its step scatters from glass to glass by 0.6 to 1.2 V, depending on the layer, so only the mean of many is a prediction. A state's shares are as the DFT code divides it among the atoms, and another division would give other shares.", "zero_of_the_shifts": "The blank only adds HfO₂ to HfO₂, which should shift nothing, yet its vacuum step lies 0.26 ± 0.05 V from that of the stack with no layer, for an unknown cause. So the zero of these shifts is unsure by about that much, and those from the blank were mostly more negative than the measured ones. This layer's mean shift is negative from the blank and positive from the stack with no layer, so the calculation doesn't show which way it moves a threshold.", "threshold_shift_of_all_cells_V": {"mean": -0.124, "standard_error": 0.075, "cells": 127, "mean_from_the_stack_with_no_layer": 0.145}, "r2SCAN": {"vacuum_step_hafnia_less_silica_eV": -1.899, "slab_gap_eV": 4.169, "highest_filled_state_shares": {"Si": 0.03, "O": 0.96, "Hf": 0.0, "Ta": 0.01, "Ga": 0.0}, "lowest_empty_state_shares": {"Si": 0.0, "O": 0.4, "Hf": 0.24, "Ta": 0.34, "Ga": 0.02}, "threshold_shift_V": 0.391, "largest_force_left_eV_per_angstrom": 0.119, "dopants": {"Ga": {"effective_coordination_number": 3.86, "oxygen_bond_angstrom": 1.841, "share_of_its_oxygens_on_Si": 0.38, "share_of_its_oxygens_on_Hf": 0.25}, "Ta": {"effective_coordination_number": 4.91, "oxygen_bond_angstrom": 1.923, "share_of_its_oxygens_on_Si": 0.19, "share_of_its_oxygens_on_Hf": 0.54}}, "Si_O_Si_bridges": 44, "oxygens_on_one_Si": 8, "O_O_bonds": 0}, "structure_from_the_learned_potentials": {"cell_angstrom": [10.5, 10.5, 30.0], "elements": "Si O O O O O O Si O Si O O Si O Si Si O O O O O O O Si O Si Si Si O Si O O Si O Si O O O Si Si O O O O O O Si Si O O O O O O Si Si O O O O O Si Si O O O O Si O Si O Si O Hf Hf O Hf Hf Hf O O Hf Hf O O Hf Hf O Hf O O O O O O O Hf O Hf Hf O O O Hf O O O O O O Hf O O Hf O O O Hf O O O Hf O O O Hf O Hf O O O O O O O Hf Hf O Hf Hf O O O O Ta O O O O Ta Ta O O O O O O Ga O O O Ga Ta O Ta O O Ta O O", "tags": "00010101010100010110011010101001110000010110100111100011001011001011111012222121222122121121212221111221221122111111122222211221112121211221211111111111111111111111111111", "positions_angstrom": [[4.192, 7.309, 6.478], [10.113, 2.678, 7.154], [5.676, 0.878, 5.356], [3.574, 3.486, 10.493], [7.445, 2.252, 6.862], [4.594, 5.506, 12.096], [2.158, 2.069, 6.633], [5.254, 6.996, 12.27], [2.629, 6.923, 6.251], [1.197, 2.089, 12.576], [1.363, 6.406, 8.579], [2.55, 6.032, 10.802], [7.486, 5.762, 8.813], [6.693, 7.176, 8.7], [5.198, 10.013, 6.175], [8.404, 0.293, 10.032], [8.448, 8.192, 6.612], [7.66, 5.385, 10.37], [8.827, 7.624, 11.291], [10.499, 6.681, 6.211], [5.989, 3.708, 5.488], [3.499, 10.296, 14.505], [0.757, 8.056, 10.478], [3.377, 1.341, 7.428], [0.149, 8.617, 12.926], [1.363, 6.176, 6.951], [0.69, 7.47, 13.951], [5.959, 2.256, 6.239], [7.512, 1.486, 13.52], [1.162, 3.162, 7.314], [6.44, 9.789, 7.197], [8.985, 5.271, 12.664], [1.178, 6.524, 10.14], [9.58, 10.168, 10.997], [8.837, 1.728, 7.459], [5.156, 6.067, 6.119], [8.263, 9.516, 9.015], [6.666, 4.734, 7.859], [5.213, 7.354, 9.316], [0.056, 5.05, 12.328], [4.788, 8.552, 5.572], [6.431, 9.652, 12.855], [4.783, 5.729, 9.529], [4.737, 2.256, 7.339], [7.134, 0.752, 10.956], [1.644, 3.34, 8.87], [6.424, 5.077, 6.265], [6.542, 0.708, 12.484], [10.098, 7.298, 15.138], [4.414, 2.176, 15.201], [0.602, 3.586, 12.585], [8.926, 6.031, 8.129], [8.643, 1.626, 9.067], [3.774, 10.405, 6.845], [3.88, 1.265, 13.918], [8.102, 6.234, 11.697], [4.245, 7.67, 8.076], [7.83, 5.786, 5.764], [5.111, 7.901, 10.845], [1.404, 4.589, 6.628], [2.026, 8.022, 14.674], [10.063, 8.666, 11.408], [8.938, 6.659, 6.619], [8.978, 0.225, 6.847], [0.119, 1.052, 13.102], [2.813, 1.052, 8.926], [0.109, 5.468, 10.753], [2.484, 2.395, 9.876], [1.646, 1.734, 11.065], [3.864, 5.095, 10.692], [6.826, 6.688, 12.555], [8.029, 9.513, 7.404], [7.823, 9.74, 20.985], [9.554, 1.568, 24.217], [4.306, 9.401, 23.116], [0.808, 7.962, 24.64], [6.055, 1.566, 24.218], [0.949, 3.258, 19.295], [9.554, 6.817, 24.216], [4.338, 1.733, 20.903], [2.556, 8.284, 22.824], [7.804, 9.404, 23.119], [2.556, 6.814, 24.213], [4.361, 6.947, 20.687], [0.802, 5.521, 24.583], [0.805, 4.15, 23.114], [9.534, 5.777, 20.49], [7.8, 5.524, 24.589], [2.576, 5.882, 20.53], [4.265, 4.395, 20.984], [7.806, 2.716, 24.643], [8.126, 8.527, 17.238], [6.056, 3.036, 22.828], [2.552, 2.086, 13.484], [7.806, 7.965, 24.644], [4.305, 7.962, 24.642], [7.804, 4.154, 23.117], [5.924, 10.196, 15.726], [8.019, 8.485, 19.246], [6.008, 0.341, 20.456], [10.142, 2.037, 18.128], [2.555, 3.034, 22.822], [4.303, 2.713, 24.642], [4.172, 8.348, 19.12], [7.8, 0.275, 24.592], [9.543, 0.315, 22.632], [0.668, 1.761, 20.645], [6.095, 9.226, 19.129], [0.808, 2.712, 24.641], [2.551, 0.31, 22.631], [0.834, 8.388, 19.282], [0.824, 9.692, 20.989], [2.578, 1.93, 19.069], [5.674, 1.403, 16.791], [9.829, 2.734, 15.176], [9.65, 7.196, 18.996], [6.036, 3.861, 19.355], [0.806, 9.4, 23.115], [9.554, 8.289, 22.828], [6.05, 0.314, 22.632], [0.802, 0.272, 24.584], [4.305, 4.152, 23.115], [2.552, 5.56, 22.63], [7.848, 1.662, 20.007], [7.264, 4.774, 17.232], [6.056, 6.814, 24.216], [6.049, 5.563, 22.63], [6.037, 5.616, 20.507], [0.817, 4.444, 20.952], [0.954, 6.061, 13.226], [4.306, 0.271, 24.587], [5.442, 6.572, 18.47], [6.056, 8.287, 22.828], [0.821, 6.958, 20.808], [9.543, 5.564, 22.631], [7.901, 3.294, 18.645], [9.51, 0.602, 20.554], [9.555, 3.038, 22.828], [2.555, 1.565, 24.215], [2.52, 0.509, 20.544], [4.305, 5.52, 24.586], [2.692, 4.377, 19.106], [7.863, 4.478, 20.958], [7.618, 6.912, 20.446], [0.4, 1.887, 16.417], [1.829, 0.632, 16.301], [8.165, 8.913, 14.589], [2.473, 7.152, 18.917], [5.291, 1.175, 18.742], [6.286, 8.795, 14.549], [2.487, 9.357, 15.933], [6.378, 7.167, 15.671], [9.651, 4.353, 18.991], [4.281, 9.674, 20.909], [9.711, 0.251, 15.681], [7.411, 2.098, 17.123], [4.84, 7.803, 13.591], [3.412, 3.566, 16.115], [0.767, 8.829, 16.977], [3.836, 8.752, 17.01], [2.526, 9.666, 19.084], [9.169, 1.343, 14.137], [5.822, 5.822, 16.778], [4.511, 3.054, 17.494], [4.219, 3.009, 19.445], [1.664, 3.321, 16.591], [4.309, 5.132, 15.899], [9.452, 8.852, 16.039], [5.012, 1.28, 12.736], [9.632, 9.782, 19.091]]}, "structure_after_r2SCAN": {"cell_angstrom": [10.5, 10.5, 30.0], "elements": "Si O O O O O O Si O Si O O Si O Si Si O O O O O O O Si O Si Si Si O Si O O Si O Si O O O Si Si O O O O O O Si Si O O O O O O Si Si O O O O O Si Si O O O O Si O Si O Si O Hf Hf O Hf Hf Hf O O Hf Hf O O Hf Hf O Hf O O O O O O O Hf O Hf Hf O O O Hf O O O O O O Hf O O Hf O O O Hf O O O Hf O O O Hf O Hf O O O O O O O Hf Hf O Hf Hf O O O O Ta O O O O Ta Ta O O O O O O Ga O O O Ga Ta O Ta O O Ta O O", "tags": "00010101010100010110011010101001110000010110100111100011001011001011111012222121222122121121212221111221221122111111122222211221112121211221211111111111111111111111111111", "positions_angstrom": [[4.192, 7.309, 6.478], [10.113, 2.678, 7.154], [5.676, 0.878, 5.356], [3.574, 3.499, 10.497], [7.445, 2.252, 6.862], [4.598, 5.533, 12.104], [2.158, 2.069, 6.633], [5.259, 7.023, 12.271], [2.629, 6.923, 6.251], [1.235, 2.103, 12.575], [1.363, 6.406, 8.579], [2.562, 6.054, 10.806], [7.486, 5.762, 8.813], [6.693, 7.176, 8.7], [5.198, 10.013, 6.175], [8.403, 0.296, 10.025], [8.448, 8.192, 6.612], [7.656, 5.384, 10.372], [8.826, 7.628, 11.255], [10.499, 6.681, 6.211], [5.989, 3.708, 5.488], [3.531, 10.352, 14.476], [0.762, 8.066, 10.466], [3.377, 1.341, 7.428], [0.133, 8.598, 12.912], [1.363, 6.176, 6.951], [0.701, 7.473, 13.938], [5.959, 2.256, 6.239], [7.596, 1.5, 13.479], [1.162, 3.162, 7.314], [6.44, 9.789, 7.197], [8.987, 5.298, 12.666], [1.188, 6.532, 10.139], [9.576, 10.178, 11.003], [8.837, 1.728, 7.459], [5.156, 6.067, 6.119], [8.263, 9.516, 9.015], [6.666, 4.734, 7.859], [5.213, 7.354, 9.316], [0.054, 5.053, 12.329], [4.788, 8.552, 5.572], [6.455, 9.681, 12.848], [4.789, 5.731, 9.534], [4.737, 2.256, 7.339], [7.131, 0.759, 10.936], [1.644, 3.34, 8.87], [6.424, 5.077, 6.265], [6.586, 0.737, 12.476], [10.115, 7.306, 15.134], [4.45, 2.231, 15.195], [0.569, 3.574, 12.579], [8.926, 6.031, 8.129], [8.643, 1.626, 9.067], [3.774, 10.405, 6.845], [3.923, 1.324, 13.904], [8.103, 6.247, 11.684], [4.245, 7.67, 8.076], [7.83, 5.786, 5.764], [5.106, 7.911, 10.841], [1.404, 4.589, 6.628], [2.032, 8.064, 14.646], [10.061, 8.668, 11.39], [8.938, 6.659, 6.619], [8.978, 0.225, 6.847], [0.224, 1.028, 13.159], [2.813, 1.052, 8.926], [0.124, 5.474, 10.758], [2.494, 2.4, 9.872], [1.658, 1.74, 11.064], [3.87, 5.108, 10.7], [6.833, 6.719, 12.544], [8.029, 9.513, 7.404], [7.89, 9.825, 20.972], [9.615, 1.68, 24.205], [4.367, 9.513, 23.104], [0.868, 8.074, 24.629], [6.116, 1.678, 24.206], [1.005, 3.337, 19.27], [9.615, 6.929, 24.204], [4.41, 1.827, 20.904], [2.617, 8.397, 22.812], [7.865, 9.516, 23.107], [2.616, 6.926, 24.201], [4.425, 7.036, 20.672], [0.863, 5.634, 24.571], [0.866, 4.263, 23.103], [9.592, 5.859, 20.478], [7.861, 5.636, 24.578], [2.634, 5.962, 20.512], [4.322, 4.486, 20.971], [7.867, 2.828, 24.631], [8.171, 8.541, 17.23], [6.116, 3.149, 22.816], [2.611, 2.162, 13.453], [7.867, 8.077, 24.632], [4.365, 8.074, 24.63], [7.865, 4.266, 23.106], [5.966, 10.255, 15.712], [8.075, 8.566, 19.231], [6.072, 0.434, 20.444], [10.189, 2.114, 18.112], [2.616, 3.146, 22.81], [4.364, 2.825, 24.63], [4.239, 8.427, 19.11], [7.861, 0.387, 24.58], [9.604, 0.427, 22.62], [0.719, 1.849, 20.622], [6.155, 9.317, 19.116], [0.868, 2.825, 24.629], [2.612, 0.422, 22.619], [0.897, 8.463, 19.264], [0.877, 9.79, 20.972], [2.642, 2.011, 19.068], [5.707, 1.461, 16.79], [9.863, 2.761, 15.169], [9.709, 7.273, 18.996], [6.1, 3.941, 19.354], [0.867, 9.513, 23.103], [9.615, 8.401, 22.816], [6.111, 0.426, 22.62], [0.863, 0.384, 24.573], [4.366, 4.264, 23.103], [2.613, 5.672, 22.618], [7.898, 1.737, 19.989], [7.317, 4.828, 17.219], [6.116, 6.926, 24.205], [6.11, 5.675, 22.618], [6.098, 5.706, 20.492], [0.888, 4.534, 20.93], [0.964, 6.057, 13.227], [4.366, 0.383, 24.575], [5.518, 6.649, 18.456], [6.117, 8.399, 22.816], [0.884, 7.05, 20.797], [9.604, 5.676, 22.619], [7.96, 3.367, 18.618], [9.57, 0.679, 20.532], [9.616, 3.15, 22.816], [2.616, 1.677, 24.203], [2.583, 0.591, 20.528], [4.366, 5.632, 24.574], [2.759, 4.455, 19.085], [7.921, 4.572, 20.957], [7.674, 6.997, 20.43], [0.451, 1.934, 16.404], [1.876, 0.664, 16.306], [8.202, 8.972, 14.583], [2.54, 7.227, 18.91], [5.32, 1.248, 18.739], [6.313, 8.84, 14.543], [2.526, 9.396, 15.903], [6.444, 7.205, 15.655], [9.704, 4.431, 18.991], [4.342, 9.764, 20.898], [9.771, 0.273, 15.684], [7.442, 2.142, 17.132], [4.857, 7.842, 13.595], [3.468, 3.636, 16.109], [0.82, 8.855, 16.962], [3.876, 8.789, 16.983], [2.59, 9.745, 19.073], [9.236, 1.347, 14.132], [5.876, 5.877, 16.766], [4.584, 3.141, 17.481], [4.279, 3.095, 19.44], [1.724, 3.361, 16.593], [4.351, 5.209, 15.895], [9.492, 8.873, 16.024], [5.069, 1.332, 12.744], [9.689, 9.857, 19.068]]}, "run_times": ["melt and quench of 2 cells with the learned potential PET-MAD, 64 runs (170 atoms): 2,412 to 5,219 s each on 4 vCPUs (AMD EPYC, Intel Xeon).", "r²SCAN relaxation, 128 runs (170 atoms): 120 to 754 s each on 16 vCPUs (AMD EPYC, Intel Xeon).", "HSE06 single point, 4 runs (170 atoms): 473 to 785 s each on 16 vCPUs (AMD EPYC, Intel Xeon)."]}